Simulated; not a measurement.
{"formula": "Bi3InSe6", "space_group": "P2_1/m", "property": "refractive index and optical absorption", "method": {"name": "r²SCAN+rVV10 by independent particles, moved to HSE06's gap, without excitons, local fields, phonons or spin–orbit coupling", "program": "dft", "known_error": "In our tests on 54 crystals with direct gaps over 1.2 eV, it missed the refractive index measured below the gap by 3% on average, while Abbe numbers were about a quarter too high, and absorption near the edge was often only half the measured."}, "notes": ["Local fields would lower the index and the absorption most for light polarised perpendicular to its layers. In our tests on four layered semiconductors, that index less the one within the layers was 0.2 to 0.6 too high, so a large birefringence may be half the real one, and a small one many times too small or of the wrong sign. If p, d or f levels of Bi form a band edge, spin–orbit coupling mixes them, which can brighten a weak or forbidden transition, though not one that parity forbids, and can shrink the spread between polarisations.", "The onsets share the error of HSE06's gap. In our tests on 56 compounds of Tl, Pb or Bi, HSE06 without spin–orbit coupling missed the measured gap by 0.5 eV on average, and was usually too wide.", "The remaining notes are on the crystal's structure and ground state.", "The ground state's band edges weren't searched for again with spin–orbit coupling, so its gap with that may be too wide. The ground state's two gaps alone don't show whether spin–orbit coupling has inverted the bands.", "Without spin–orbit coupling, the gap in r²SCAN+rVV10 of a compound of Pb, Bi or Po can be far wider than the real one, as it is in PbTe and Bi₂Te₃.", "With spin–orbit coupling a gap in r²SCAN+rVV10 is usually too narrow, unless the bands are inverted, so it needn't be nearer the real one than the gap without."], "caution": "Some of these results are doubtful; see the notes after them.", "structure": {"cell": {"a": 9.526, "b": 4.068, "c": 14.692, "beta": 92.08}, "sites": [["Bi", "2e", 0.0121, 0.25, 0.1453], ["Bi", "2e", 0.4425, 0.25, 0.7183], ["Bi", "2e", 0.8512, 0.25, 0.4372], ["In", "2e", 0.6573, 0.25, 0.9527], ["Se", "2e", 0.1503, 0.25, 0.4277], ["Se", "2e", 0.1596, 0.25, 0.9821], ["Se", "2e", 0.1561, 0.25, 0.7193], ["Se", "2e", 0.5202, 0.25, 0.1099], ["Se", "2e", 0.5337, 0.25, 0.4074], ["Se", "2e", 0.7989, 0.25, 0.7959]], "relaxed_in": "r²SCAN+rVV10", "starting_structure": "a calculated one from the Alexandria database"}, "values": {"refractive_index_at_long_wavelengths": 3.53, "electronic_permittivity": 12.4, "refractive_index_at_589_nm": 4.48, "refractive_index_at_589_nm_by_polarisation": {"at 27° from a": 4.32, "at 29° from c": 4.36, "along b": 4.74}, "birefringence_at_long_wavelengths": 0.204, "birefringence_at_589_nm": 0.412, "abbe_number": null, "onset_of_direct_absorption_at_1_per_μm_eV": 1.58, "onset_above_band_gap_eV": 0.39, "onset_of_direct_absorption_at_10_per_μm_eV": 2.16, "direct_absorption_at_589_nm_per_μm": 7.8, "efficiency_of_an_ideal_solar_cell_0.5_μm_thick_by_direct_absorption_percent": 22.4}, "ground_state": {"method": "r²SCAN+rVV10", "program": "dft", "energy_above_hull_meV_per_atom": 17, "magnetic_order": "none"}, "notes_on_the_results": {"notes": ["Every transition is moved up by 0.28 eV, which makes the least direct gap 1.26 eV, as in HSE06. The band gap in HSE06 is 1.19 eV, and without phonons nothing is absorbed between the two.", "The transition across r²SCAN+rVV10's least direct gap, at Γ, is forbidden or nearly so: its Kane energy 2|p|²/m is under 0.01 eV. The first transition at that point whose mean Kane energy is 1 eV or more lies 0.42 eV higher.", "Direct absorption that is under 1 per μm, but can still matter in a thick piece, begins at the least direct gap of 1.26 eV.", "Some polarisation reaches 1 per μm at 1.54 eV, and at 1.72 eV all of them do, a spread of 0.18 eV. The first polarisation lies perpendicular to the ab plane and the last along b, 90° apart.", "Up to 8 eV, the mean ε₂, smoothed by 0.1 eV, has a peak of 24 at 3.6 eV.", "Light of 589 nm lies above the direct gap, so the index there is the real part of a complex one, which we haven't tested and which can change fast with the wavelength. The mean index rises by 0.6167 from 656 to 486 nm, for an Abbe number of 5.6, which doesn't count, since the crystal absorbs at or near those wavelengths.", "Sunlight (AM1.5G) offers 40.5 mA/cm² above the band gap of 1.19 eV, of which a film 500 nm thick on a mirror, with no reflection at its front, absorbs 27.5 by direct transitions. With only the radiative loss of a perfect absorber with that gap, a film's efficiency would be 22.4%.", "Spin–orbit coupling, which is left out, narrows the least direct gap by 0.42 eV, and may move the onsets by as much. The absorption at 589 nm could then be much stronger. A solar cell's efficiency could be far from this one.", "The remaining notes are on the crystal's structure and ground state.", "The crystal's relaxation moved far from the starting structure.", "Another structure of this formula, one from the Materials Project in space group R3m, lies 12 meV per atom below the crystal."]}, "run_times": {"this_property": ["HSE06 single point with band energies (20 atoms, 30 k-points, bands at 8 k-points): 52 s on 32 vCPUs (AMD EPYC).", "r²SCAN+rVV10 single point with independent-particle optics (20 atoms, 60 k-points, 30-point k-mesh for the optics, 255 bands, k·p interpolation between the k-points): 59 s on 16 vCPUs (AMD EPYC).", "r²SCAN+rVV10 single point with independent-particle optics (20 atoms, 60 k-points, 1 k-point for the optics, 32 empty bands): 32 s on 16 vCPUs (AMD EPYC).", "Together these used 52 vCPU-minutes."]}}